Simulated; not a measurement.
{"formula": "K3AmF7", "space_group": "Cm", "property": "effective masses", "method": {"name": "r²SCAN without spin–orbit coupling or phonons, as the bare bands' conductivity masses, averaged over each edge's carriers at 300 K", "program": "The DFT code and BoltzTraP2 26.3.1"}, "notes": ["A carrier's mass is the harmonic mean over directions.", "The distance to the next band is the least at one k-point, among the states within 0.1 eV of the edge.", "A density-of-states mass is that of one band with both spins which would hold as many carriers.", "The moments are held in their order, which a real crystal may have lost at 300 K. Another order, even of nearly the same energy, can halve or double a heavy mass.", "Values are capped at 50 mₑ. A heavier mass is only rough, and the interpolation's noise can make it far too light.", "In reality an actinide's 5f bands are much changed by spin–orbit coupling and by correlation, which are left out, so the figures for any edge that is made of them are only a rough guide.", "Coordinates of k are in the reciprocal axes of the conventional cell.", "The remaining notes are on the crystal's structure and ground state.", "Nearly all the compounds of Am from which the hull is built are copies of like elements' compounds, so a missing competing phase is likelier than usual.", "A partly filled 5f shell has several states in r²SCAN, and a calculation can end in one that is up to 0.1 eV per atom above the lowest, with another gap and another ranking of the magnetic orders. In our tests against measurement, r²SCAN bound trivalent americium too weakly, by about 0.8 eV for each Am atom, and tetravalent by 0.4. So it can make americium divalent where it really isn't.", "r²SCAN puts the filled 5f levels of americium too high and the empty ones too low, so the real gap may be much wider than r²SCAN's, as it was by 1.5 to 2 eV in our tests of three dioxides.", "With spin–orbit coupling a gap in r²SCAN is usually too narrow, so it needn't be nearer the real one than the gap without.", "r²SCAN can choose the wrong magnetic order, or give one to a crystal that really has none."], "caution": "Some of these results are doubtful; see the notes after them.", "structure": {"cell": {"a": 8.757, "b": 8.176, "c": 7.154, "beta": 125.88}, "sites": [["K", "2a", 0, 0, 0], ["K", "4b", -0.0026, 0.2658, 0.5221], ["Am", "2a", 0.4565, 0, 0.9891], ["F", "2a", 0.1347, 0, 0.7616], ["F", "2a", 0.3631, 0, 0.2246], ["F", "2a", 0.6496, 0, 0.8825], ["F", "4b", 0.1197, 0.3063, 0.2378], ["F", "4b", 0.3615, 0.2147, 0.7659]], "relaxed_in": "r²SCAN", "starting_structure": "a guess, made by putting other elements into another crystal's structure, with its cell estimated from like compounds, by learned potentials and a fit to DFT's volumes"}, "values": {"electron_mass_mₑ": "over 50", "electron_masses_by_direction_mₑ": {"along b": "over 50", "at 17° from [101]": "over 50", "at 3° from [10−1]": "over 50"}, "electron_density_of_states_mass_mₑ": 24, "effective_density_of_conduction_states_at_300_K_per_cm3": 2.9e+21, "conduction_bottom_at": "zone-boundary point k = (0, 1, 0)", "distance_to_the_next_conduction_band_of_its_spin_eV": 0.31, "distance_to_the_conduction_bottom_of_the_other_spin_eV": 1.88, "hole_mass_mₑ": "over 50", "hole_masses_by_direction_mₑ": {"along a": "over 50", "normal to the ab plane": "over 50", "along b": "over 50"}, "hole_density_of_states_mass_mₑ": 18, "effective_density_of_valence_states_at_300_K_per_cm3": 2e+21, "valence_top_at": "Γ", "distance_to_the_next_valence_band_of_its_spin_eV": 0.07, "distance_to_the_valence_top_of_the_other_spin_eV": 1.5}, "ground_state": {"method": "r²SCAN", "program": "dft", "energy_above_hull_meV_per_atom": 17, "magnetic_order": "ferromagnetic", "kind_of_order_is_decided_in_this_method": false}, "notes_on_the_results": {"notes": ["Electrons, whose edge lies at the zone-boundary point k = (0, 1, 0): 160 mₑ along b, 380 at 17° from [101] and 480 at 3° from [10−1], with a harmonic mean of 270. Their density-of-states mass, that of one band with both spins which would hold as many carriers as all their valleys do, is 23.6 mₑ. At the edge's own wavevector, the next band of its spin lies 0.31 eV higher. Among the states within 0.1 eV of the edge, that vertical distance is no smaller. The other spin's edge lies about 1.88 eV higher.", "Holes, whose edge lies at Γ: 86 mₑ along a, 140 normal to the ab plane and 260 along b, with a harmonic mean of 130. Their density-of-states mass, that of one band with both spins which would hold as many carriers as all their valleys do, is 18.5 mₑ. At the edge's own wavevector, the next band of its spin lies 0.09 eV lower. Among the states within 0.1 eV of the edge, that vertical distance falls to about 0.07 eV. The other spin's edge lies about 1.50 eV lower.", "The gap of these bands, 1.17 eV, is well under HSE06's, 3.53, so their edges may be other states than the real ones, or have other shapes.", "The remaining notes are on the crystal's structure and ground state.", "The ground state's moments on americium are the spins alone, without the orbital moments that spin–orbit coupling brings. The real moments on americium, and their order, may be quite different, or they may vanish.", "The magnetic order is undecided, since the lowest states are too close to rank with confidence."], "on_the_method": {"known_error": "We have no test on magnets or on bands as narrow as its electrons' and holes', whose masses depend strongly on the functional, and whose real carriers often hop as small polarons."}}, "run_times": {"this_property": ["r²SCAN single point with band energies, 5 runs (11 atoms, 200 k-points, spin-polarised): from 59 s (bands at 1 k-point) to 2.4 min (bands at 320 k-points) on 16 vCPUs (Intel Xeon), summing to 7.4 min.", "BoltzTraP2, band interpolation and Boltzmann transport (11 atoms, 5 bands, 72 irreducible k-points): 4 s on 4 vCPUs (Intel Xeon).", "Together these used 2.0 vCPU-hours."]}}